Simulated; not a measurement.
{"formula": "ScRu4Sn3", "space_group": "I4/mmm", "property": "Mössbauer parameters", "of": {"nucleus": "119Sn"}, "method": {"name": "r²SCAN", "program": "dft", "known_error": "In our tests its isomer shifts missed 27 measured ones by 0.12 mm/s on average, and its splittings were typically a quarter off, and too large for tin(II)."}, "notes": ["The parameters are for atoms at rest. Velocities are for the γ ray of 23.87 keV. The splitting has the sign of eQVzz, for the excited level's tabulated quadrupole moment Q of −132 mb (Stone, IAEA, INDC(NDS)-0833, 2021). A site's number counts its element's sites in the structure's order.", "The isomer shift is against CaSnO₃ or SnO₂, from the density at the nucleus by a straight line that is fitted to the measured shifts of 27 sites. How well it ranks similar crystals hasn't been tested.", "Spin–orbit coupling is left out, which can move the gradients at and beside Sn. In our tests it moved some heavy elements' by next to nothing, and Bi's in Bi₂Se₃ by over half."], "values": {"sites": {"Sn1": {"isomer_shift_mm_per_s": 1.25, "quadrupole_splitting_mm_per_s": -0.78, "Vzz_1e21_V_per_m2": 9.38, "asymmetry": 0, "Vzz_axis": "along c"}, "Sn2": {"isomer_shift_mm_per_s": 1.2, "quadrupole_splitting_mm_per_s": 0.35, "Vzz_1e21_V_per_m2": -4.17, "asymmetry": 0, "Vzz_axis": "along c"}}, "mean_isomer_shift_mm_per_s": 1.22}, "structure": {"cell": {"a": 4.514, "c": 12.753}, "sites": [["Sc", "2a", 0, 0, 0], ["Ru", "8g", 0, 0.5, 0.1287], ["Sn", "2b", 0, 0, 0.5], ["Sn", "4e", 0, 0, 0.2469]], "relaxed_in": "r²SCAN", "starting_structure": "a calculated one from the Alexandria database"}, "ground_state": {"method": "r²SCAN", "program": "dft", "energy_above_hull_meV_per_atom": 0, "magnetic_order": "none"}, "notes_on_the_results": {"notes": ["By Löwdin's projections, Sn1's valence shell holds 1.23 s and 2.75 p electrons, of which the p orbital along the axis of Vzz holds 0.82 electrons, and the two across it 0.97 each on average; Sn2's valence shell holds 1.18 s and 2.66 p electrons, of which the p orbital along the axis of Vzz holds 0.93 electrons, and the two across it 0.86 each on average. These counts move charge from anions to cations, so they compare only between sites with like neighbours, and to about 0.03 electron. In our tests an imbalance of under 0.2 electron followed the gradient poorly. In a few test crystals an s electron was worth about +3.6 mm/s of shift, and a p electron −0.4."]}, "run_times": {"this_property": ["r²SCAN single point with electric field gradients (8 atoms, 3,087 k-points): 13 s on 16 vCPUs (AMD EPYC).", "r²SCAN single point with electric field gradients (8 atoms, 1,600 k-points): 17 s on 4 vCPUs (AMD EPYC).", "r²SCAN single point (8 atoms, 800 k-points): 18 s on 4 vCPUs (AMD EPYC).", "Together these used 5.8 vCPU-minutes."]}}